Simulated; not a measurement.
{"formula": "ScTi3Ni4", "space_group": "R-3m", "property": "Bader charges", "method": {"name": "r²SCAN, with Bader's analysis of the density", "program": "our DFT code", "known_error": "In our tests on over 100 crystals, our DFT code's and VASP's mean charges of an element differed by 0.01 e in the median, and by about 0.3 e at most, in perchlorates, where our DFT code's match a calculation with all the electrons."}, "notes": ["Sites are numbered by element in the order of the structure's list, and are given only where an element's atoms differ by 0.05 e or more.", "A Bader charge is not an oxidation state: in a salt it's usually smaller, and in an alloy it also counts how the atoms share the space.", "Our own script averages the atoms' charges, and gives any maximum of the density on a bond between two like atoms of a non-metal or metalloid to those atoms.", "Electrons between the atoms, as in an electride, count as an atom's unless the density has a maximum there."], "caution": "The crystal's structure or ground state is in some doubt; see the notes after the results.", "structure": {"cell": {"a": 4.207, "c": 22.13}, "sites": [["Sc", "3a", 0, 0, 0], ["Ti", "3b", 0, 0, 0.5], ["Ti", "6c", 0, 0, 0.2498], ["Ni", "6c", 0, 0, 0.1309], ["Ni", "6c", 0, 0, 0.3935]], "relaxed_in": "r²SCAN", "starting_structure": "a calculated one from the Alexandria database"}, "values": {"mean_charges_e": {"Sc": 1.51, "Ti": 1.32, "Ni": -1.37}, "charges_of_unlike_sites_e": {"Ti1": 1.38, "Ti2": 1.29, "Ni1": -1.17, "Ni2": -1.56}, "mean_basin_volumes_Å3": {"Sc": 11.0, "Ti": 10.3, "Ni": 17.8}}, "ground_state": {"method": "r²SCAN", "program": "our DFT code", "energy_above_hull_meV_per_atom": 51, "magnetic_order": "ferromagnetic", "kind_of_order_is_decided_in_this_method": false}, "notes_on_the_results": {"notes": ["The remaining notes are on the crystal's structure and ground state.", "The magnetic order is undecided, since the lowest states are too close to rank with confidence. DFT often gives a metal weak moments that the real one lacks, so this one's may not be real."]}, "run_times": {"this_property": ["Our DFT code, r²SCAN single point with Bader charges (8 atoms, 864 k-points, spin-polarised): 32 s on 16 vCPUs (AMD EPYC)."]}}